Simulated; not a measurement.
{"formula": "Mg5Se4S", "space_group": "Immm", "property": "point defect", "of": {"defect": "interstitial Se"}, "method": {"name": "r²SCAN supercell at one k-point, searched from several starting structures in PBEsol, corrected for its size, and set against HSE06's band edges", "program": "VASP 6.6.1, with our DFT code for the band edges and the permittivity, and pydefect 0.10.1 for the correction"}, "notes": ["Charges from +2 to −2 were calculated, in a supercell of 60 atoms whose images lie 11.5 Å apart. There, at one mean-value k-point, away from Γ, VASP relaxed 22 defect structures with PBEsol, and then, with r²SCAN, the best at each charge that the defect held. A relaxation stops, often at its first step in the second functional, once it is predicted to gain under 4 meV more in the first or 8 meV in the second, and that gain is counted. One that runs out of steps may have up to 50 meV left. The size correction (after Kumagai and Oba) uses a static permittivity of 16.7 to 18.6 by axis.", "Aligned by the mean electrostatic potential, HSE06's valence-band top lies 0.33 eV below r²SCAN's, and its conduction-band bottom 0.10 eV below r²SCAN's, whose gap is 2.47 eV with the supercell's settings. Unless it is said below, a deep level stays put while those edges move, so its depth changes by that edge's shift.", "The remaining notes are on the crystal's structure and ground state.", "The gap in r²SCAN is typically 20 to 30% too narrow, by our tests."], "caution": "Some of these results are doubtful; see the notes after them.", "values": {"host_band_gap_eV": 2.69, "stable_charges": [2, 1, 0], "transition_levels": [{"charges": "+2/+1", "above_valence_band_eV": 0.02, "below_conduction_band_eV": 2.68}, {"charges": "+1/0", "above_valence_band_eV": 0.34, "below_conduction_band_eV": 2.35}], "formation_energy_with_fermi_level_at_valence_band_top_eV": {"+2": 1.95, "+1": 1.96, "0": 2.3, "-1": 5.82, "-2": 8.36}, "formation_energy_with_fermi_level_in_mid_gap_eV": 2.3, "growth_for_these_energies": {"favours_the_defect": "most", "chemical_potentials_from_elements_at_0_K_eV": {"Se": -0.03}, "in_equilibrium_with": ["the phases into which the crystal would decompose, in its place", "solid MgSe from the Materials Project", "solid MgSe₂ from the Materials Project"]}, "opposite_growth": {"chemical_potentials_from_elements_at_0_K_eV": {"Se": -2.95}, "in_equilibrium_with": ["the phases into which the crystal would decompose, in its place", "elemental Mg", "solid MgSe from the Materials Project"], "adds_to_formation_energy_eV": 2.91}, "unpaired_electrons": {"+2": 0, "+1": 1, "0": 0}, "capture_of_a_carrier": {"charge_before": 1, "captures": "electron", "zero_phonon_line_eV": 2.36, "relaxation_energy_eV": 0.46, "mean_phonon_energy_meV": 30, "huang_rhys_factor": 15.6, "classical_barrier_to_nonradiative_capture_eV": 1.92, "emission_peak_if_radiative_eV": 1.89, "emission_width_at_300_K_eV": 0.38}}, "structure": {"cell": {"a": 3.83, "b": 5.422, "c": 19.167}, "sites": [["Mg", "2a", 0, 0, 0], ["Mg", "4i", 0, 0, 0.2016], ["Mg", "4i", 0, 0, 0.4055], ["Se", "4j", 0.5, 0, 0.0991], ["Se", "4j", 0.5, 0, 0.302], ["S", "2d", 0.5, 0, 0.5]], "relaxed_in": "r²SCAN", "starting_structure": "a calculated one from the Alexandria database"}, "ground_state": {"method": "r²SCAN", "program": "our DFT code", "energy_above_hull_meV_per_atom": 17, "magnetic_order": "none"}, "notes_on_the_results": {"notes": ["No negative state was found to be stable in the gap (though the crossing (0/−2) lies only 0.34 eV inside the conduction band).", "At a charge of 0, it has 1 S at 2.14 Å and 3 Mg at 2.53 Å, and one S atom has moved 1.1 Å away from it. At a charge of +1, with one unpaired electron and 69% of the atoms' spin on three Se and one S, it has 1 S at 2.13 Å and 1 Mg at 2.52 Å, and one S atom has moved 1.1 Å away from it. At a charge of +2, it has 1 S at 2.16 Å, 1 Mg at 2.47 Å and 1 Se at 2.77 Å, and one S atom has moved 0.8 Å away from it.", "At a charge of −2 it or the atoms near it can rearrange, but the best such structure that was found misses being stable by 0.67 eV where it comes nearest: it has 4 Mg at 2.46 to 2.49 Å, 2 S at 2.96 Å and 2 Se at 2.97 Å.", "These energies put the crystal 17 meV per atom above its competing phases of other formulas, which is within the functional's error, so it is taken as level with them, which narrows the chemical potentials' range or fixes them. From its element at 0 K, whatever else that would form, it costs 0.03 eV less.", "At a charge of +1 the defect can capture an electron from the conduction-band bottom, which frees 2.36 eV. The atoms then move, by 2.4 amu^½ Å in mass-weighted distance, and give 0.46 eV to phonons, so the emission peaks at 1.89 eV. Of that relaxation, 0.20 eV is the correction for the cell's size, mostly for the ions' polarisation beyond it. The motion and its forces are only those within the cell. By the forces that set off that motion, the phonons' mean energy is 30 meV, and so the Huang–Rhys factor is 16. That makes the band 0.28 eV wide at half its height in the cold, and 0.38 eV at 300 K. The two states' parabolas cross 1.9 eV up, which is the classical barrier to capture without light. Any error in HSE06's gap passes into these energies. Stiff modes rule the phonons' mean energy, so the Huang–Rhys factor is a lower bound. In our tests in GaN, this method's emission peaks were 0.15 to 0.9 eV too low.", "That near the valence-band top, and at so high a charge, (+2/+1) may not lie in the gap at all, given the error of the correction for the cell's size.", "The level (+2/+1) lies inside r²SCAN's own valence band, and would leave the gap if it moved with that edge to HSE06's. Each charge's spin was chosen at a k-point that splits degenerate levels, and in PBEsol unless another came close there, so a higher one may be the true one. Only its likeliest places were calculated, so a lower one may have been missed. Only the nearest neighbours are listed, so longer bonds may be left out. HSE06 often makes so wide a gap too narrow, by a few tenths of an eV or, in the widest, by over 2 eV, so levels may lie further from one edge or both than is given, and one just inside the true gap may be missed. The edges' error also passes into the formation energies of charged states, and of those with a shallow or localised carrier."], "on_the_method": {"known_error": "This sort of defect wasn't checked systematically, but donors' levels deeper than 0.1 eV were 0.4 eV from measured ones on average, and anion vacancies' 0.6 eV; formation energies were 0.5 eV off for Schottky and Frenkel pairs, nearly all in halides, and a like calculation of neutral oxygen vacancies was 0.8 eV off."}}, "run_times": {"this_property": ["Our DFT code, r²SCAN single point (10 atoms, 48 k-points): 8 s on 4 vCPUs (AMD EPYC).", "Our DFT code, HSE06 single point with band energies (10 atoms, 64 k-points, bands at 1 k-point): 61 s on 16 vCPUs (AMD EPYC).", "Our DFT code, r²SCAN single point with band energies (10 atoms, 144 k-points, bands at 4 k-points): 11 s on 4 vCPUs (AMD EPYC).", "Our DFT code, r²SCAN DFPT Γ-point phonons, permittivity and Born charges with their ground state (10 atoms, 80 k-points, further k-points of its own for the field's response): 34 s on 16 vCPUs (AMD EPYC).", "pydefect, finite-size charge corrections, 19 runs: 2 to 3 s each on 4 vCPUs, summing to 41 s.", "Its runs, timed or not, include those on the perfect crystal, and any on an element, but not those behind its hull of competing phases."]}}